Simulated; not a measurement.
{"formula": "Ga2O3", "crystal": "α-Ga2O3", "space_group": "R-3c", "property": "how much a point defect lowers the lattice thermal conductivity", "of": {"defect": "F on O's site", "site": "18e (0.3033, 0, 0.25)", "charge": 1, "unpaired_electrons": 0, "guest's_distance_from_that_site_in_r²SCAN_Å": 0.13, "masses_amu": {"F": 19.0, "O": 16.0}, "1e20_per_cm3_as_percent_of_the_atoms": 0.097}, "series": ["Defects on O's site in α-Ga2O3, at a charge of +1, as scatterers of heat", "F on O's site in α-Ga2O3, at each charge, as a scatterer of heat", "F on O's site in different crystals, at a charge of +1, as a scatterer of heat"], "method": {"programs": "VASP 6.6.1 for the forces, phono3py 4.13 for three-phonon scattering and the Boltzmann equation, FourPhonon 1.3 for four-phonon scattering, and our own scripts for the sum over the three lowest branches, isotope scattering (by Tamura's formula), relaxations, force constants and T-matrix", "steps": ["The defect's spin and starting structure were taken from a separate search of ours in VASP, among several structures. By that search's energies in r²SCAN, set against HSE06's band edges, this is its stable charge for Fermi levels from 0 to 4.62 eV above the valence-band top, in a gap of 4.64 eV.", "It was relaxed in r²SCAN in supercells of 80 and 160 sites, and from r²SCAN's structure in HSE06 and in PBEsol in 80, each at that method's own lattice constants, in a uniform background charge. Its distances and stretching constants are given for the large supercell in r²SCAN, and for the small one in the other two.", "In each of those, force constants were calculated for the guest and its first neighbours, and for any far-moved or spin-bearing atoms and their neighbours, by moves of ±0.02 Å, with symmetry used for equivalent atoms. In r²SCAN's small supercell that was done for the nearest 17 atoms, out to about the second neighbours, and every method takes the outer ones' part from there. HSE06 and PBEsol take the change from the small supercell to the large one from r²SCAN. Further out, to about 8 Å, the change in the force constants comes from the defect's strain and the pure crystal's third-order constants.", "Each phonon's rate of scattering is the T-matrix's, which holds to all orders for one defect in an endless crystal (after Mingo and others, 2010). It's averaged over the defect's orientations, multiplied by the concentration, and added to the phonon's other rates. A rate that is given for a frequency is a weighted mean over the phonons within about 12% of it, each scaled to it as the fourth power (or within about 20% and as the square, for the pure crystal's). So near a sharp resonance it can be far from the rate at that very frequency. Mass and bonds interfere, so their separate parts don't add up to the whole. A resonance here is a frequency at which one scattering channel's phase shift rises through an odd multiple of π/2, where that channel scatters as strongly as it can. It may be sharp or very broad, and is counted only if the shift goes on by at least 0.1π before it falls back. The shifts are found with the crystal's spectrum smoothed over about 0.2% of its highest frequency, so a resonance that needs a sharper feature of that spectrum, such as a flat band's edge, isn't counted. In 200 tests on coarser grids of frequencies and wavevectors, 96% gave the same result within 3%. In the others the lowest resonance moved by up to 60%, or was found on only one grid.", "The pure crystal was relaxed in each method, at 0 K and with no thermal expansion. HSE06's was relaxed in r²SCAN with the hybrid's change in the forces and stress added, as found in a supercell of 80 atoms.", "Its harmonic force constants come from moving each atom by ±0.02 Å, in r²SCAN in a supercell of 160 atoms. HSE06's and PBEsol's are those, plus the method's own difference from r²SCAN in 80 atoms. Each supercell has one k-point, away from Γ, and a cutoff of 420 eV. The dipoles' long-range part has VASP's Born charges in PBEsol, and the electronic permittivity in r²SCAN from our DFT code. It's multiplied by 1.05 in HSE06 and 0.90 in PBEsol, as fitted to their distant force constants.", "Its third- and fourth-order constants were fitted to the forces in small, randomly shaken supercells, in r²SCAN and in PBEsol. HSE06 has no fit of its own. It takes r²SCAN's, with the third order multiplied by 0.96, the ratio of the two methods' cubic forces in one shaken supercell.", "The conductivity is the lattice's alone, with three-phonon, four-phonon and natural isotope scattering, and is a mean over directions unless one is named. Relaxation times were summed over a mesh of 2,535 wavevectors, except in the three lowest branches, which our own script summed over 6,000 distinct ones that crowd towards Γ. There the three- and four-phonon rates are interpolated, with the three-phonon ones near Γ calculated on meshes two and four times as fine. For longer waves than were calculated, both are taken to fall as the square of the frequency. What the full solution of the Boltzmann equation adds to the relaxation times' result was taken from a mesh of 441 wavevectors, and the tunnelling between branches was added."], "known_error": "This method missed our pass mark against measurements at 300 K. For 11 impurities that give few free carriers, r²SCAN's added thermal resistivity is typically off by a factor of 1.6, either way, where the mark was 1.5. The worst three are off by 2.5 to 3, and the conductivity itself typically by 22%. Of 21 pairs of their samples that differ clearly, 15 are in the right order. A twelfth impurity gave no result. No oxide is in that check. It's much worse for dopants that give free carriers. For five in Si, 3C-SiC and GaN, the measured added resistivity is typically four times r²SCAN's, and can be far more, probably because the carriers' own scattering is left out. So these values aren't those of a crystal with that many free carriers. The change in the force constants is cut off beyond the nearest atoms, in every method alike. Against r²SCAN's own forces for a frozen sound wave, on ten dopants, that put the bonds' part of the scattering off by about 10% in the middle of the acoustic band, and by a typical factor of 1.5 (2.7 at worst) at the lowest frequencies tested, either way. Against published calculations of 12 defects, r²SCAN's added resistivity is within 40% for nine. For three shallow dopants it's about two to four times smaller than theirs, which we haven't explained."}, "results": {"r²SCAN": {"mean_conductivity_at_300_K_without_free_carriers_W_per_m_K": {"pure": 16.2, "1e17 per cm³": 16.2, "1e18 per cm³": 16.2, "1e19 per cm³": 16.1, "1e20 per cm³": 15.7, "1e21 per cm³": 12.9}, "defects_per_cm3_that_lower_it_by": {"a tenth": 3.8e+20, "half": "over 1e21"}, "with_1e20_defects_per_cm3": {"fall_at_300_K_percent": 3.1, "added_thermal_resistivity_at_300_K_m_K_per_kW": 1.9, "conductivity_at_300_K_with_part_of_the_scattering_W_per_m_K": {"the change of mass alone": 16.2, "the change of the bonds alone": 15.7}, "other_conductivities_W_per_m_K": {"across c, at 300 K": {"pure": 16.4, "with_defects": 15.9}, "along c, at 300 K": {"pure": 15.7, "with_defects": 15.2}, "at 200 K": {"pure": 28.0, "with_defects": 26.5}, "at 400 K": {"pure": 11.6, "with_defects": 11.3}, "at 600 K": {"pure": 7.45, "with_defects": 7.36}, "with boundaries that limit free paths to 20 nm, at 300 K": {"pure": 5.98, "with_defects": 5.79}, "with boundaries that limit free paths to 100 nm, at 300 K": {"pure": 9.24, "with_defects": 8.9}, "with boundaries that limit free paths to 1000 nm, at 300 K": {"pure": 13.1, "with_defects": 12.6}}, "below_which_half_of_the_heat_is_carried_by_relaxation_times_at_300_K": {"frequency_THz": {"pure": 2.6}, "free_path_nm": {"pure": 65}}, "mean_scattering_rates_of_phonons_at_300_K_per_ns": {"1.5 THz": {"by_the_defects": 0.29, "by_their_mass_alone": 0.00039, "by_their_bonds_alone": 0.29, "in_the_pure_crystal": 40}, "2 THz": {"by_the_defects": 1.0, "by_their_mass_alone": 0.0012, "by_their_bonds_alone": 1.0, "in_the_pure_crystal": 70}, "3 THz": {"by_the_defects": 5.9, "by_their_mass_alone": 0.0055, "by_their_bonds_alone": 5.9, "in_the_pure_crystal": 180}, "4 THz": {"by_the_defects": 22, "by_their_mass_alone": 0.014, "by_their_bonds_alone": 22, "in_the_pure_crystal": 370}, "6 THz": {"by_the_defects": 25, "by_their_mass_alone": 0.013, "by_their_bonds_alone": 22, "in_the_pure_crystal": 420}, "8 THz": {"by_the_defects": 46, "by_their_mass_alone": 0.69, "by_their_bonds_alone": 48, "in_the_pure_crystal": 850}}}, "lowest_resonance": {"frequency_THz": 6.7}, "the_guest's_neighbours": [{"to": "2 Ga", "distance_Å": 2.03, "stretching_constant_eV_per_Å2": 2.2}, {"to": "2 Ga", "distance_Å": 2.29, "stretching_constant_eV_per_Å2": -0.8}], "O's_neighbours_in_the_pure_crystal": [{"to": "2 Ga", "distance_Å": 1.93, "stretching_constant_eV_per_Å2": 6.8}, {"to": "2 Ga", "distance_Å": 2.07, "stretching_constant_eV_per_Å2": 1.5}], "principal_stiffnesses_against_moving_that_atom_alone_eV_per_Å2": {"F": [4.6, 7.3, 10.5], "O in the pure crystal": [9.3, 15.6, 21.4]}}, "HSE06": {"mean_conductivity_at_300_K_without_free_carriers_W_per_m_K": {"pure": 14.6, "1e17 per cm³": 14.6, "1e18 per cm³": 14.6, "1e19 per cm³": 14.5, "1e20 per cm³": 14.1, "1e21 per cm³": 11.6}, "defects_per_cm3_that_lower_it_by": {"a tenth": 3.9e+20, "half": "over 1e21"}, "with_1e20_defects_per_cm3": {"fall_at_300_K_percent": 3.0, "added_thermal_resistivity_at_300_K_m_K_per_kW": 2.1, "conductivity_at_300_K_with_part_of_the_scattering_W_per_m_K": {"the change of mass alone": 14.6, "the change of the bonds alone": 14.1}, "other_conductivities_W_per_m_K": {"across c, at 300 K": {"pure": 14.7, "with_defects": 14.2}, "along c, at 300 K": {"pure": 14.4, "with_defects": 13.9}, "at 200 K": {"pure": 24.8, "with_defects": 23.5}, "at 400 K": {"pure": 10.4, "with_defects": 10.2}, "at 600 K": {"pure": 6.83, "with_defects": 6.75}, "with boundaries that limit free paths to 20 nm, at 300 K": {"pure": 5.68, "with_defects": 5.51}, "with boundaries that limit free paths to 100 nm, at 300 K": {"pure": 8.57, "with_defects": 8.27}, "with boundaries that limit free paths to 1000 nm, at 300 K": {"pure": 11.9, "with_defects": 11.5}}, "below_which_half_of_the_heat_is_carried_by_relaxation_times_at_300_K": {"frequency_THz": {"pure": 2.6}, "free_path_nm": {"pure": 58}}, "mean_scattering_rates_of_phonons_at_300_K_per_ns": {"1.5 THz": {"by_the_defects": 0.37, "by_their_mass_alone": 0.00041, "by_their_bonds_alone": 0.37, "in_the_pure_crystal": 47}, "2 THz": {"by_the_defects": 1.3, "by_their_mass_alone": 0.0012, "by_their_bonds_alone": 1.3, "in_the_pure_crystal": 82}, "3 THz": {"by_the_defects": 7.2, "by_their_mass_alone": 0.0055, "by_their_bonds_alone": 7.2, "in_the_pure_crystal": 220}, "4 THz": {"by_the_defects": 23, "by_their_mass_alone": 0.012, "by_their_bonds_alone": 23, "in_the_pure_crystal": 420}, "6 THz": {"by_the_defects": 27, "by_their_mass_alone": 0.011, "by_their_bonds_alone": 24, "in_the_pure_crystal": 470}, "8 THz": {"by_the_defects": 50, "by_their_mass_alone": 0.94, "by_their_bonds_alone": 53, "in_the_pure_crystal": 980}}}, "lowest_resonance": {"frequency_THz": 6.7}, "the_guest's_neighbours": [{"to": "2 Ga", "distance_Å": 2.03, "stretching_constant_eV_per_Å2": 1.8}, {"to": "2 Ga", "distance_Å": 2.29, "stretching_constant_eV_per_Å2": -0.9}], "O's_neighbours_in_the_pure_crystal": [{"to": "2 Ga", "distance_Å": 1.92, "stretching_constant_eV_per_Å2": 6.3}, {"to": "2 Ga", "distance_Å": 2.08, "stretching_constant_eV_per_Å2": 1.1}], "principal_stiffnesses_against_moving_that_atom_alone_eV_per_Å2": {"F": [4.7, 7.2, 10.3], "O in the pure crystal": [9.4, 15.5, 21.3]}}, "PBEsol": {"mean_conductivity_at_300_K_without_free_carriers_W_per_m_K": {"pure": 15.1, "1e17 per cm³": 15.1, "1e18 per cm³": 15.1, "1e19 per cm³": 15.0, "1e20 per cm³": 14.6, "1e21 per cm³": 12.0}, "defects_per_cm3_that_lower_it_by": {"a tenth": 3.9e+20, "half": "over 1e21"}, "with_1e20_defects_per_cm3": {"fall_at_300_K_percent": 3.0, "added_thermal_resistivity_at_300_K_m_K_per_kW": 2.1, "conductivity_at_300_K_with_part_of_the_scattering_W_per_m_K": {"the change of mass alone": 15.1, "the change of the bonds alone": 14.6}, "other_conductivities_W_per_m_K": {"across c, at 300 K": {"pure": 15.4, "with_defects": 15.0}, "along c, at 300 K": {"pure": 14.4, "with_defects": 13.9}, "at 200 K": {"pure": 26.0, "with_defects": 24.7}, "at 400 K": {"pure": 10.8, "with_defects": 10.6}, "at 600 K": {"pure": 6.99, "with_defects": 6.91}, "with boundaries that limit free paths to 20 nm, at 300 K": {"pure": 5.72, "with_defects": 5.54}, "with boundaries that limit free paths to 100 nm, at 300 K": {"pure": 8.75, "with_defects": 8.44}, "with boundaries that limit free paths to 1000 nm, at 300 K": {"pure": 12.3, "with_defects": 11.9}}, "below_which_half_of_the_heat_is_carried_by_relaxation_times_at_300_K": {"frequency_THz": {"pure": 2.5}, "free_path_nm": {"pure": 62}}, "mean_scattering_rates_of_phonons_at_300_K_per_ns": {"1.5 THz": {"by_the_defects": 0.34, "by_their_mass_alone": 0.00045, "by_their_bonds_alone": 0.34, "in_the_pure_crystal": 43}, "2 THz": {"by_the_defects": 1.2, "by_their_mass_alone": 0.0014, "by_their_bonds_alone": 1.2, "in_the_pure_crystal": 75}, "3 THz": {"by_the_defects": 7.1, "by_their_mass_alone": 0.0063, "by_their_bonds_alone": 7.1, "in_the_pure_crystal": 200}, "4 THz": {"by_the_defects": 22, "by_their_mass_alone": 0.012, "by_their_bonds_alone": 22, "in_the_pure_crystal": 380}, "6 THz": {"by_the_defects": 31, "by_their_mass_alone": 0.011, "by_their_bonds_alone": 25, "in_the_pure_crystal": 420}, "8 THz": {"by_the_defects": 52, "by_their_mass_alone": 1.8, "by_their_bonds_alone": 54, "in_the_pure_crystal": 940}}}, "lowest_resonance": {"frequency_THz": 6.4}, "the_guest's_neighbours": [{"to": "2 Ga", "distance_Å": 2.03, "stretching_constant_eV_per_Å2": 1.9}, {"to": "2 Ga", "distance_Å": 2.29, "stretching_constant_eV_per_Å2": -0.6}], "O's_neighbours_in_the_pure_crystal": [{"to": "2 Ga", "distance_Å": 1.93, "stretching_constant_eV_per_Å2": 6.1}, {"to": "2 Ga", "distance_Å": 2.08, "stretching_constant_eV_per_Å2": 1.3}], "principal_stiffnesses_against_moving_that_atom_alone_eV_per_Å2": {"F": [4.2, 6.8, 9.8], "O in the pure crystal": [8.5, 14.4, 19.7]}}}, "agreement": "At 300 K, 1e20 of these defects per cm³ lower the mean conductivity by 3.1% in r²SCAN, 3% in HSE06 and 3% in PBEsol. So the methods agree closely on the added resistivity, whose largest value is 1.09 times the smallest. Beside that of the O that it replaces, the guest's mean stiffness is 52% lower in r²SCAN, 52% lower in HSE06 and 51% lower in PBEsol. In every method the change of the bonds alone scatters more than that of mass. The lowest resonance is at 6.7 THz in r²SCAN, 6.7 THz in HSE06 and 6.4 THz in PBEsol.", "structure": {"host": {"cell_in_Å": {"r²SCAN": {"a": 4.996, "c": 13.465}, "HSE06": {"a": 4.986, "c": 13.454}, "PBEsol": {"a": 5.004, "c": 13.452}}, "sites_in_r²SCAN": [["Ga", "12c", 0.0, 0.0, 0.1448], ["O", "18e", 0.3033, 0.0, 0.25]], "starting_structure": "a measured one from the Crystallography Open Database"}, "the_guest's_place_in_r²SCAN_as_fractions_of_the_cell": [0.33, 0.0, 0.25], "nearby_atoms_in_r²SCAN_in_Å_from_the_guest_with_x_along_a_and_y_in_the_plane_of_a_and_b": [["F", 0.0, 0.0, 0.0], ["Ga", 0.93, 1.54, -0.93], ["Ga", 0.93, -1.54, 0.93], ["Ga", -1.73, 0.01, -1.49], ["Ga", -1.73, -0.01, 1.49], ["O", -2.36, 1.27, -0.01], ["O", -2.36, -1.27, 0.01], ["O", -0.66, 1.43, -2.22], ["O", -0.66, -1.43, 2.22], ["O", 1.61, 0.15, -2.24], ["O", 1.61, -0.15, 2.24], ["O", -0.88, -1.53, -2.21], ["O", -0.88, 1.53, 2.21], ["O", 2.59, -1.32, 0.01], ["O", 2.59, 1.32, -0.01], ["O", 0.1, 3.0, -0.01], ["O", 0.1, -3.0, 0.01]]}, "notes": {"on all the methods": ["These values are for this defect alone, spread at random, with no clusters or precipitates. The higher concentrations may be far more than the crystal can dissolve.", "A charged defect comes with free carriers or with other defects that balance its charge, and their own scattering is left out, as is any heat that carriers conduct. For a shallow dopant, the free carriers can scatter more than the dopant does.", "The charge's pull on the ions is included only within the supercell. In 16 tests in r²SCAN, carrying it on to 11 Å by Coulomb's law typically raised the added resistivity by about 10% (from −4 to +21%), so it's probably a little low here, unless other charges screen that pull. The rates at the lowest frequencies typically rose by half, and at most nearly threefold, while some others fell. In 56 more tests it moved the lowest resonance by over 10% in about a tenth, and at most by a factor of two.", "Spin–orbit coupling is left out.", "In r²SCAN, the added resistivity at 1e20 per cm³ changes by 1.1% without the finest mesh of wavevectors, by relaxation times, and by 11% if the second neighbours' own force constants come from the strain alone.", "One of the pure crystal's shear moduli can be found from its long waves in two ways, which elasticity requires to agree. As speeds of sound, they differ by 13% in r²SCAN, probably from errors in the supercell's most distant force constants. ", "The pure crystal's own force constants and scattering rates were calculated once beforehand, in 842 core-hours, which the runs below leave out.", "VASP prints its BRMIX warning once in a charged cell's first, rough run, since that starts from neutral atoms' density. That one is harmless."]}, "run_times": ["r²SCAN relaxation in VASP (80 atoms): 796 s on 16 vCPUs (Intel Xeon).", "r²SCAN force constants in VASP, 3 runs (80 atoms): 1,142 to 3,129 s each on 16 vCPUs (AMD EPYC, Intel Xeon).", "the change in the force constants, and the supercell's stability, 4 runs: 2 s each on 4 vCPUs (AMD EPYC, Intel Xeon).", "r²SCAN relaxation in VASP (160 atoms): 2,210 s on 32 vCPUs (AMD EPYC).", "r²SCAN force constants in VASP, 3 runs (160 atoms): 1,804 to 4,475 s each on 32 vCPUs (AMD EPYC, Intel Xeon).", "the T-matrix, and the Boltzmann equation in phono3py, 3 runs: 183 to 212 s each on 16 vCPUs (AMD EPYC, Intel Xeon).", "the scattering's phase shifts, for any resonances, 3 runs: 76 to 93 s each on 16 vCPUs (AMD EPYC).", "HSE06 relaxation in VASP (80 atoms): 844 s on 32 vCPUs (AMD EPYC).", "HSE06 force constants in VASP, 3 runs (80 atoms): 1,783 to 2,080 s each on 32 vCPUs (AMD EPYC, Intel Xeon).", "PBEsol relaxation in VASP (80 atoms): 271 s on 16 vCPUs (Intel Xeon).", "PBEsol force constants in VASP (80 atoms): 1,413 s on 16 vCPUs (AMD EPYC)."]}